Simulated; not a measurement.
{"formula": "MgVO2", "space_group": "R-3m", "property": "refractive index and optical absorption", "method": {"name": "r²SCAN+U by independent particles, moved to HSE06's gap, without excitons, local fields, phonons or spin–orbit coupling", "program": "dft", "known_error": "We have no test on magnets, and in our tests on 54 other crystals with direct gaps over 1.2 eV, it missed the refractive index measured below the gap by 3% on average."}, "notes": ["In a magnet one shift for all transitions is crude, and those within an ion's own shell, which colour many such crystals, are missing. Its magnetic order, with its orbitals, has less symmetry than the given structure, and so adds to any difference between polarisations. Domains, or warmth, would average that part out.", "The onsets share the error of HSE06's gap. In our tests on seven magnetic oxides of Ti or V, HSE06's gap was 0.9 to 2.2 eV wider than the measured one.", "The remaining notes are on the crystal's structure and ground state.", "In our tests on oxides, the gap in r²SCAN with a U missed measured ones by 0.5 eV on average, and was about as often too wide as too narrow.", "r²SCAN+U can choose the wrong magnetic order, or give one to a crystal that really has none."], "caution": "Some of these results are doubtful; see the notes after them.", "structure": {"cell": {"a": 2.988, "c": 14.992}, "sites": [["Mg", "3a", 0, 0, 0], ["V", "3b", 0, 0, 0.5], ["O", "6c", 0, 0, 0.2543]], "relaxed_in": "r²SCAN+U (U = 1 eV on V)", "starting_structure": "a calculated one from the Open Quantum Materials Database"}, "values": {"refractive_index_at_long_wavelengths": 2.0, "electronic_permittivity": 4.01, "refractive_index_at_589_nm": 2.05, "refractive_index_at_589_nm_by_polarisation": {"across c": 2.1, "along c": 1.96}, "birefringence_at_long_wavelengths": 0.119, "birefringence_at_589_nm": 0.147, "abbe_number": 26, "onset_of_direct_absorption_at_1_per_μm_eV": 3.93, "onset_above_band_gap_eV": 0.78, "onset_of_direct_absorption_at_10_per_μm_eV": 4.24, "direct_absorption_at_589_nm_per_μm": 0, "efficiency_of_an_ideal_solar_cell_0.5_μm_thick_by_direct_absorption_percent": 0.1}, "ground_state": {"method": "r²SCAN+U", "program": "dft", "energy_above_hull_meV_per_atom": 0, "magnetic_order": "antiferromagnetic"}, "notes_on_the_results": {"notes": ["Every transition is moved up by 0.73 eV, which makes the least direct gap 3.38 eV, as in HSE06. The band gap in HSE06 is 3.14 eV, and without phonons nothing is absorbed between the two.", "The transition across r²SCAN+U's least direct gap is weak: its Kane energy 2|p|²/m is 0.01 eV, as a mean over polarisations (0.02 across c and 0.00 along c). That is summed over the 2 transitions within about 0.03 eV of the lowest. No transition at that point up to 3.0 eV higher has a mean Kane energy of 1 eV.", "Direct absorption that is under 1 per μm, but can still matter in a thick piece, begins at the least direct gap of 3.38 eV.", "Some polarisation reaches 1 per μm at 3.88 eV, and at 4.00 eV all of them do, a spread of 0.12 eV. By axis, it is first reached at 3.98 eV across c and 3.88 eV along c.", "Up to 10 eV, the mean ε₂, smoothed, has peaks of 1.9 at 4.4 eV, 4.6 at 5.3 eV and 6.3 at 9.2 eV.", "Sunlight (AM1.5G) offers 1.2 mA/cm² above the band gap of 3.14 eV, of which a film 500 nm thick on a mirror, with no reflection at its front, absorbs 0.1. With only the radiative loss of a perfect absorber with that gap, a film's efficiency would be 0.1%.", "The order of its spins splits polarisations that the given structure makes alike, so the spread of the onsets is unsure, and the birefringence may owe something to that order.", "The remaining notes are on the crystal's structure and ground state.", "The lowest calculated mixture of competing phases rests on the fitted energy of V, with which that metal's compounds are usually off by 0.1 eV for each of its atoms, and seldom by over 0.3. Alloys and other metal-rich compounds of V are left out in r²SCAN+U, and one of them might lower the mixture.", "A non-collinear magnetic order, of which none was calculated, is likely to be lower.", "In its magnetic order, a distortion strains the crystal by up to 0.5% and shifts atoms by up to 0.05 Å, which is averaged out in the structure that is given."]}, "run_times": {"this_property": ["HSE06 single point (16 atoms, 48 k-points, spin-polarised): 1.8 min on 16 vCPUs (AMD EPYC).", "r²SCAN+U single point with independent-particle optics, 2 runs (16 atoms, 216 k-points, spin-polarised): 32 s (1 k-point for the optics, 43 empty bands) and 28 min (59 empty bands) on 16 vCPUs (Intel Xeon).", "Together these used 8.1 vCPU-hours."]}}